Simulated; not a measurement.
{"formula": "Ni5SiSe2", "space_group": "I4/mmm", "property": "magnetic moments under pressure", "method": {"name": "r²SCAN+rVV10, from cells of slightly less and more volume with the shape and atoms relaxed, at 0 K", "program": "dft", "known_error": "In our tests of r²SCAN on three strongly magnetic metals, the net moment's fall with pressure was within 12% of the measured one in two of them, but three times too small in YFe₂, and in 29 crystals whose d ln m/d ln V was 1 or more, another meta-GGA found no magnetic order in half, and typically differed by a factor of two in the rest."}, "notes": ["Its molecules, chains or layers are only weakly bound to one another, so the modulus, and any slope per GPa, is rough."], "caution": "The crystal's structure or ground state is in some doubt; see the notes after the results.", "structure": {"cell": {"a": 3.54, "c": 17.82}, "sites": [["Ni", "2a", 0, 0, 0], ["Ni", "8g", 0, 0.5, 0.0935], ["Si", "2b", 0, 0, 0.5], ["Se", "4e", 0, 0, 0.1777]], "relaxed_in": "r²SCAN+rVV10", "starting_structure": "a guess, made by putting other elements into another crystal's structure, and relaxing or resizing it with learned potentials"}, "values": {"log_moment_slope_with_log_volume": 2.88, "hydrostatic_bulk_modulus_GPa": 55.3}, "ground_state": {"method": "r²SCAN+rVV10", "program": "dft", "energy_above_hull_meV_per_atom": 0, "magnetic_order": "antiferromagnetic", "kind_of_order_is_decided_in_this_method": false}, "notes_on_the_results": {"notes": ["With 2% less and more volume (steps of 0.02 in ln V), and the shape and atoms relaxed, in the same magnetic order, the pressure changes by +1.25 and −0.96 GPa, which is a bulk modulus of 55.3 GPa. Each 1% of volume changes a by 0.14% and c by 0.72%.", "The integral of the spin density's size, which is 0.15 μB per atom, changes by −6.61% when squeezed and by +4.90% when stretched, so d ln m/d ln V is 2.88.", "The remaining notes are on the crystal's structure and ground state.", "The magnetic order is undecided, since the lowest states are too close to rank with confidence. Only some starts reach its moments, and DFT often gives such a metal moments that the real one lacks, so this one's may not be real."]}, "run_times": {"this_property": ["r²SCAN+rVV10 relaxation in a fixed cell, 5 runs (8 atoms, 800 k-points, spin-polarised): from 20 s (2 steps) to 35 s (4 steps) on 16 vCPUs (AMD EPYC), summing to 2.2 min."]}}